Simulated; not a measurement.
{"fragment": "SiCl", "formula": "SiCl", "face": "MnP-type RhSi(011)", "about": "Part of a network of reactions for the thermal atomic layer deposition of RhSi on itself. The slab was cut from the crystal at rev-vdW-DF2's lattice (a = 5.570, b = 3.107, c = 6.393 Å), and is 7.0 Å thick, with its lowest 50% of atoms held and Si outermost. In rev-vdW-DF2 it had the lowest surface energy of 38 endings of 9 low-index faces that aren't polar, each in its smallest cell, at chemical potentials midway between those of the film's equilibria with its two neighbouring solids. In rev-vdW-DF2's tests of this slab with Cl, CO and an adatom, a finer k-mesh than the energies' moved an energy of adsorption by up to 0.02 eV (1.2%), and more held layers by 0.05 eV (3.8%), where the percentages are of those energies' mean size. The film is taken to be this form of the crystal, though it may grow in another, or be amorphous.", "method": "Plane-wave PAW DFT. rev-vdW-DF2 made the structures and vibrations, from starts that learned potentials proposed, and r²SCAN+rVV10, optB88-vdW and RPBE are single points on those structures. optB88-vdW is close kin to rev-vdW-DF2, so their agreement shows little, and RPBE has no dispersion, so it binds large fragments too weakly. A star marks what is adsorbed. Each fragment is alone in its cell on a clean face, where a film that grows is crowded and rough. Energies are electronic, with no zero-point energy unless they say so. The slab is Rh48Si48, with its lowest 48 atoms held, in a cell of 1.58 nm² by 22.5 Å, with a dipole correction. Its k-mesh is 2×2 shifted for structures and 2×2 shifted for energies, which are extrapolated from a Gaussian smearing of 0.2 eV. Each energy had a search for lower electronic states. rev-vdW-DF2's also tested for a magnet, and the other methods have spin only where it found one. Free molecules and solids were relaxed in rev-vdW-DF2 too, in cells and meshes of their own, and each method has one cutoff for them and the slab. Atoms count as bonded within 1.22 times the sum of their covalent radii plus 0.1 Å, and hollows of different stacking aren't told apart. Wavenumbers are with the slab held still, so by the reduced mass the stretch of a bond to one of its atoms is too low, by up to about half where that atom is much the lighter.", "search": "The learned potential PET-MAD relaxed 40 starts, which were made by docking it at random sites. It then tried 16 changes to the lowest. Another learned potential relaxed 48 more starts. DFT relaxed 6 of the proposed structures.", "known_errors": ["Against 9 binding energies of H, O and small molecules on Ru, Rh and Ir, derived from measurements, the mean absolute error was 0.33 eV (29% of the mean size) in rev-vdW-DF2, 0.49 (43%) in r²SCAN+rVV10, 0.33 (29%) in optB88-vdW and 0.29 (25%) in RPBE. In rev-vdW-DF2, all of them were too strong. RPBE's error is mostly that of NH₃ and two alkanes, which it binds too weakly or not at all. In rev-vdW-DF2, 7 differences between them of over 0.2 eV (0.61 on average) were 25% off, and 100% had the right sign. So rev-vdW-DF2 missed our pass mark (0.2 eV and 25%, with differences under 50% off and 85% right in sign). Trends between faces are barely tested. No measured case had a halogen, a precursor or a large ligand, or was on Mo or a compound.", "A random 75 early fragments were searched again, about three times as hard and from another seed. In rev-vdW-DF2 that found a state over 0.1 eV lower (3% of a mean formation energy) in 6 of them, by at most 0.8 eV. The larger ones among them had had about 50 to 65 starts on PET-MAD, where later ones have 112."], "first_starts_that_became_something_else_on_PET-MAD": {"Cl* + Si*": 9}, "formation_energy_eV": {"reaction": "SiH4(g) + HCl(g) → SiCl* + 2.5 H2(g)", "rev-vdW-DF2": -1.59, "r²SCAN+rVV10": -1.57, "optB88-vdW": -1.53, "RPBE": -1.18, "range": "0.41 eV, 28% of their mean size (0.06 eV without RPBE)", "signs": "agree"}, "in_rev-vdW-DF2": {"bonded": "Si to 3 Rh and 2 Si", "bonds_to_the_slab_Å": {"Si1–Rh(s)": [2.41, 2.49, 2.58], "Si1–Si(s)": [2.51, 2.58]}, "own_bonds_Å": {"Si1–Cl2": 2.09}, "bader_charge_e": 0.31, "bader_charges_e": {"Si1": 1.02, "Cl2": -0.72}, "work_function_eV": {"clean": 4.84, "with_it": 4.94}, "d_band_centre_of_the_bonded_atoms_when_clean_eV": -2.06, "largest_move_of_a_slab_atom_Å": 0.23, "wavenumbers_cm-1": "55 59 168 187 206 526", "poses_and_their_eV_above_it_on_the_structures_mesh": [["Si to 3 Rh and 2 Si", 0.0], ["Si to 2 Rh and 2 Si", 0.12], ["Si to 2 Rh", 0.39], ["Si to 2 Rh and 1 Si", 0.56]], "structure_Å": "Si1 0.00 0.00 0.92; Cl2 -0.02 -0.08 3.00; Si(s) -0.10 0.35 -1.57; Rh(s) 0.53 -1.83 -0.56; Rh(s) -2.04 -0.80 -0.43; Rh(s) 2.04 0.67 -0.35; Si(s) -1.93 1.52 0.10"}, "run_times": ["a search for a fragment's poses with the learned potential PET-MAD (98 atoms): 174 s on 16 vCPUs (AMD EPYC).", "relaxations with a learned potential, and not DFT (98 atoms): 8 s on one shared H100.", "rev-vdW-DF2 relaxation of a slab, 7 runs (96 to 98 atoms): 34 to 187 s each on 16 vCPUs (AMD EPYC, Intel Xeon).", "rev-vdW-DF2 single point on a slab, with a search for lower electronic states, 3 runs (96 to 98 atoms): 20 to 246 s each on 16 vCPUs (AMD EPYC).", "r²SCAN+rVV10 single point on a slab, with a search for lower electronic states, 2 runs (96 to 98 atoms): 98 to 176 s each on 16 vCPUs (AMD EPYC).", "optB88-vdW single point on a slab, with a search for lower electronic states, 2 runs (96 to 98 atoms): 33 to 34 s each on 16 vCPUs (AMD EPYC).", "RPBE single point on a slab, with a search for lower electronic states, 2 runs (96 to 98 atoms): 17 to 19 s each on 16 vCPUs (AMD EPYC).", "rev-vdW-DF2 force constants of an adsorbate by finite differences in the DFT code (98 atoms): 213 s on 16 vCPUs (AMD EPYC)."]}